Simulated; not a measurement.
{"formula": "Ni3Pt2", "space_group": "Pm", "property": "magnetic moments under pressure", "method": {"name": "r²SCAN, from cells of slightly less and more volume with the shape and atoms relaxed, at 0 K", "program": "dft", "known_error": "In our tests of r²SCAN on three strongly magnetic metals, the net moment's fall with pressure was within 12% of the measured one in two of them, but three times too small in YFe₂, and in 29 crystals whose d ln m/d ln V was 1 or more, another meta-GGA found no magnetic order in half, and typically differed by a factor of two in the rest."}, "notes": ["The values leave out spin–orbit coupling.", "The remaining notes are on the crystal's structure and ground state.", "r²SCAN can give a metal moments that are too large, or that the real one lacks, and can choose the wrong order."], "values": {"log_moment_slope_with_log_volume": 0.75, "hydrostatic_bulk_modulus_GPa": 214}, "structure": {"cell": {"a": 6.352, "b": 2.677, "c": 7.752, "beta": 104.13}, "sites": [["Ni", "1a", 0, 0, 0], ["Ni", "1a", 0.1817, 0, 0.6006], ["Ni", "1a", 0.3744, 0, 0.1835], ["Ni", "1a", 0.5627, 0, 0.7862], ["Ni", "1b", 0.0916, 0.5, 0.2758], ["Ni", "1b", 0.2815, 0.5, 0.8949], ["Pt", "1a", 0.7987, 0, 0.3882], ["Pt", "1b", 0.4622, 0.5, 0.4903], ["Pt", "1b", 0.6766, 0.5, 0.0732], ["Pt", "1b", 0.8905, 0.5, 0.7105]], "relaxed_in": "r²SCAN", "starting_structure": "a calculated one from the Alexandria database"}, "ground_state": {"method": "r²SCAN", "program": "dft", "energy_above_hull_meV_per_atom": 35, "magnetic_order": "ferromagnetic"}, "notes_on_the_results": {"notes": ["With 2% less and more volume (steps of 0.02 in ln V), and the shape and atoms relaxed, in the same magnetic order, the pressure changes by +4.50 and −4.07 GPa, which is a bulk modulus of 214 GPa. Each 1% of volume changes a by 0.34%, b by 0.28% and c by 0.41%, and the angles too.", "The integral of the spin density's size, which is 0.75 μB per atom, changes by −1.51% when squeezed and by +1.48% when stretched, so d ln m/d ln V is 0.75. The net moment changes by −0.042 and +0.041 μB per formula unit."]}, "run_times": {"this_property": ["r²SCAN relaxation in a fixed cell, 9 runs (10 atoms, 720 k-points, spin-polarised): from 76 s (2 steps) to 4.6 min (4 steps) on 16 vCPUs, summing to 24 min."]}}